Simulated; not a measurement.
{"formula": "Tb4N2Se3", "space_group": "C2/m", "property": "refractive index and optical absorption", "method": {"name": "r²SCAN by independent particles, moved to HSE06's gap, without excitons, local fields, phonons or spin–orbit coupling", "program": "our DFT code"}, "notes": ["The 4f electrons of Tb are held in the core, so every transition from or to them is missing, and the real crystal can absorb light below these onsets.", "The onsets share the error of HSE06's gap. In our tests on six semiconductors with 4f electrons in the core, HSE06's gap was narrower than the measured one, mostly an edge of absorption, by 0.35 eV on average and by up to 0.6.", "Coordinates of k are in the reciprocal axes of the conventional cell.", "The remaining notes are on the crystal's structure and ground state.", "Tb is calculated as trivalent, with its 4f electrons held in the core, so their moment and levels are left out. Its PAW file is pslibrary's, regenerated with an added f projector that was set by agreement with VASP.", "The gap in r²SCAN is typically 20 to 30% too narrow, by our tests."], "caution": "The crystal's structure or ground state is in some doubt; see the notes after the results.", "values": {"refractive_index_at_long_wavelengths": 2.5, "electronic_permittivity": 6.25, "refractive_index_at_589_nm": 2.67, "refractive_index_at_589_nm_by_polarisation": {"at 61° from c": 2.59, "at 21° from a": 2.71, "along b": 2.71}, "birefringence_at_long_wavelengths": 0.081, "birefringence_at_589_nm": 0.121, "abbe_number": null, "onset_of_direct_absorption_at_1_per_μm_eV": 2.9, "onset_above_band_gap_eV": 0.73, "onset_of_direct_absorption_at_10_per_μm_eV": 3.47, "direct_absorption_at_589_nm_per_μm": 0, "efficiency_of_an_ideal_solar_cell_0.5_μm_thick_by_direct_absorption_percent": 7.5}, "structure": {"cell": {"a": 13.35, "b": 3.936, "c": 10.29, "beta": 129.61}, "sites": [["Tb", "4i", 0.2433, 0, 0.3596], ["Tb", "4i", 0.4422, 0, 0.1516], ["N", "4i", 0.352, 0, 0.6378], ["Se", "2a", 0, 0, 0], ["Se", "4i", 0.166, 0, 0.7721]], "relaxed_in": "r²SCAN", "starting_structure": "a measured one from the Crystallography Open Database"}, "ground_state": {"method": "r²SCAN", "program": "our DFT code", "energy_above_hull_meV_per_atom": 0, "magnetic_order_without_4f_moments": "none"}, "notes_on_the_results": {"notes": ["Every transition is moved up by 0.51 eV, which makes the least direct gap 2.23 eV, as in HSE06. The band gap in HSE06 is 2.17 eV, and without phonons nothing is absorbed between the two.", "The transition across r²SCAN's least direct gap, at the zone-boundary point k = (1, 0, −0.5), is weak: its Kane energy 2|p|²/m is 0.13 eV, as a mean over polarisations. The first transition at that point whose mean Kane energy is 1 eV or more lies 1.38 eV higher.", "Direct absorption that is under 1 per μm, but can still matter in a thick piece, begins at the least direct gap of 2.23 eV.", "Some polarisation reaches 1 per μm at 2.88 eV, and at 3.39 eV all of them do, a spread of 0.51 eV. The first polarisation lies along b and the last at 61° from c, 90° apart.", "Up to 9 eV, the mean ε₂, smoothed, has a peak of 9.3 at 5.1 eV.", "The mean index rises by 0.1588 from 656 to 486 nm, for an Abbe number of 10.5, which doesn't count, since the crystal absorbs at or near those wavelengths.", "Sunlight (AM1.5G) offers 11.1 mA/cm² above the band gap of 2.17 eV, of which a film 500 nm thick on a mirror, with no reflection at its front, absorbs 4.4 by direct transitions. With only the radiative loss of a perfect absorber with that gap, a film's efficiency would be 7.5%.", "The remaining notes are on the crystal's structure and ground state.", "Learned potentials relaxed some other structures of this formula and put them higher, and DFT didn't calculate them, so one may still be lower."], "on_the_method": {"known_error": "We have no test with 4f electrons held in the core, and in our tests on 54 other crystals with direct gaps over 1.2 eV, it missed the refractive index measured below the gap by 3% on average."}}, "run_times": {"this_property": ["Our DFT code, HSE06 single point with band energies (9 atoms, 60 k-points, bands at 4 k-points): 1.9 min on 16 vCPUs (AMD EPYC).", "Our DFT code, r²SCAN single point with independent-particle optics, 2 runs (9 atoms, 108 k-points): 13 s (1 k-point for the optics, 36 empty bands) and 2.3 min (60 empty bands) on 4 vCPUs (AMD EPYC).", "Together these used 40 vCPU-minutes."]}}